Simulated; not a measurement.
{"formula": "Cs2Ag2PaTe4", "space_group": "C222", "property": "magnetic ordering temperature, exchange couplings and magnons", "method": {"name": "r²SCAN+rVV10 fit to collinear orders' energies, with a classical Monte Carlo", "program": "The DFT code and UppASD 6.0.2", "known_error": "Our tests had too few crystals with such spins to give its error."}, "notes": ["These values belong to the calculated collinear order, which may well not be the real one, and another order would have others.", "The couplings are from the energies of collinear orders, with the relaxed crystal held. 12 runs were made, in cells of up to 36 atoms. The k-meshes have 18 to 45 points.", "The Curie–Weiss temperature is much rougher than an ordering temperature, and can have the wrong sign where couplings compete.", "With the same couplings, quantum spins S would have mean-field and Curie–Weiss temperatures (S + 1)/S times as large as these classical ones.", "The remaining notes are on the crystal's structure and ground state.", "Few compounds of Pa have been made, so a missing competing phase is likelier than usual.", "A partly filled 5f shell has several states in r²SCAN, and a calculation can end in one that is up to 0.1 eV per atom above the lowest, with another gap and another ranking of the magnetic orders.", "With moments on an open 5f shell, the gap in r²SCAN+rVV10 was typically one to two thirds of HSE06's in our tests, both without spin–orbit coupling, which may narrow them.", "With spin–orbit coupling a gap in r²SCAN+rVV10 is usually too narrow, so it needn't be nearer the real one than the gap without.", "r²SCAN+rVV10 can choose the wrong magnetic order, or give one to a crystal that really has none."], "caution": "Some of these results are doubtful; see the notes after them.", "structure": {"cell": {"a": 6.707, "b": 15.269, "c": 6.711}, "sites": [["Cs", "4k", 0.25, 0.25, 0.258], ["Ag", "2a", 0, 0, 0], ["Ag", "2c", 0.5, 0, 0.5], ["Pa", "2b", 0, 0.5, 0], ["Te", "8l", 0.2439, 0.1066, 0.7447]], "relaxed_in": "r²SCAN+rVV10", "starting_structure": "a calculated one, made by putting other elements into a structure from the Materials Project or the Crystallography Open Database and relaxing it with the learned potential PET-OMat"}, "values": {"neel_temperature_K": null}, "ground_state": {"method": "r²SCAN+rVV10", "program": "dft", "energy_above_hull_meV_per_atom": 132, "magnetic_order": "antiferromagnetic", "kind_of_order_is_decided_in_this_method": false}, "notes_on_the_results": {"notes": ["The fit is too poor for any of the figures below to be given as a value. Such a misfit comes from couplings of more than two spins, from orbitals that are filled differently in different orders, or from longer couplings than could be fitted.", "They are fitted to E = −Σ J e·e over pairs of unit vectors, so a positive J favours parallel spins. There are 3 couplings, out to 8.3 Å, which take in those of longer bonds. Of the couplings, 2 are too small to tell from none, and taken as none. The fit misses the energies by 0.05 meV per spin, where those energies span 0.38 meV per spin. The spins are Pa 1.0 μB, by the orders' net moments. Spin–orbit coupling is left out, and the functional describes the f moments of Pa badly, so what follows may be far from the truth.", "The chief couplings in meV, each with the first atom's number of such neighbours and how their spins lie: Pa–Pa −0.07 (4 at 8.34 Å, opposed).", "All of one atom's couplings add up to: Pa +0.29 meV. In such a sum each counts as positive where it favours this order. In the model, parallel spins lie 0.29 meV per spin above this order, with the structure held.", "In the model this order is stable against every small turn, so no spiral, canting or other order lies lower.", "In a classical Monte Carlo (UppASD) it orders at 0.47 K, against 1.1 K in mean field. In one direction its order has next to no stiffness, since its layers or chains are hardly coupled or since couplings cancel, and a lone layer or chain of such spins never quite orders. So the Monte Carlo's figure is only an estimate: the temperature at which the order spreads across the finite sample that was simulated, or across one of its layers. Whether and where the real crystal orders would depend on its anisotropy and on quantum fluctuations, which are left out. The Curie–Weiss temperature is −1.1 K for these classical spins.", "Magnons, by UppASD's linear spin-wave theory without anisotropy: their band is 0.58 meV wide, and long waves travel at 0.67 km/s in the fastest direction. The long waves' speed in the slowest direction couldn't be settled. But the long waves depend too much on distant couplings for that to be given as a value.", "The remaining notes are on the crystal's structure and ground state.", "The crystal lies 132 meV per atom above another structure of this formula, one from Alexandria in space group C2/m.", "The ground state's moments on protactinium are the spins alone, without the orbital moments that spin–orbit coupling brings. The real moments on protactinium, and their order, may be quite different, or they may vanish.", "The magnetic order is undecided, since the lowest states are too close to rank with confidence.", "The gap depends on the order: in r²SCAN+rVV10 and on the same k-points, another state, with a net moment of 1.0 μB per formula unit, has a gap that is 0.05 eV narrower.", "The ground state's band edges weren't searched for again with spin–orbit coupling, so its gap with that may be too wide."]}, "run_times": {"this_property": ["r²SCAN+rVV10 single point, 12 runs (spin-polarised): from 25 s (18 atoms, 36 k-points) to 87 s (36 atoms, 18 k-points) on 16 vCPUs (Intel Xeon), summing to 10 min.", "UppASD, classical Heisenberg Monte Carlo temperature scan with the model's ground state and spin waves (2 spins and 4 couplings per cell, supercells of some thousands of spins): 30 s on 16 vCPUs (AMD EPYC).", "Together these used 2.8 vCPU-hours."]}}